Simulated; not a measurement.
{"formula": "Ag2GeTeS2", "space_group": "Imm2", "property": "shifts of the vibrations at Γ with pressure", "method": {"name": "harmonic modes at Γ, from force constants by displacements in r²SCAN+rVV10, in cells with 2% less and more volume, with the shape and atoms relaxed", "program": "The DFT code, with our own scripts for the modes and their slopes", "known_error": "In our tests on 14 insulators without moments, half of 62 measured slopes, all under 10 cm⁻¹ per GPa, were met within 0.4, and nine in ten within 1.1."}, "notes": ["A Grüneisen parameter is −d ln ν/d ln V, and a slope is that times the frequency over the bulk modulus, both at zero pressure and 0 K.", "Under 50 cm⁻¹ neither a Grüneisen parameter nor a slope counts as a value, since a small error in the forces can change them much.", "In our tests, two codes' Grüneisen parameters differed by up to 0.15 for lines above 170 cm⁻¹, and mostly by up to 0.4 for those from 90 to 150, and none under 90 was compared. For a line near 90 cm⁻¹ that pressure softens fast, they were −5.9 and −4.4.", "Polar modes are taken at their transverse frequencies.", "Wavevectors q are in the reciprocal axes of the conventional cell.", "The values leave out spin–orbit coupling.", "The remaining notes are on the crystal's structure and ground state.", "The ground state's two gaps alone don't show whether spin–orbit coupling has inverted the bands.", "r²SCAN+rVV10 puts Cu's and Ag's filled d levels too high, so such a compound's gap is typically 0.6 to 1.1 eV too narrow, and can close."], "caution": "Some of these results are doubtful; see the notes after them.", "structure": {"cell": {"a": 4.113, "b": 11.946, "c": 6.062}, "sites": [["Ag", "4d", 0, 0.3204, 0], ["Ge", "2a", 0, 0, 0.0779], ["Te", "2b", 0, 0.5, 0.3006], ["S", "4d", 0, 0.1576, 0.2643]], "relaxed_in": "r²SCAN+rVV10", "starting_structure": "a calculated one, made by putting other elements into a structure from the Materials Project or the Crystallography Open Database and relaxing it with the learned potential PET-OMat"}, "values": {"highest_mode_slope_cm-1_per_GPa": 7.0, "highest_mode_gruneisen_parameter": 0.99, "least_gruneisen_parameter_of_modes_from_50_cm-1": -0.4, "modes": [{"frequency_cm-1": 25, "symmetry": "A2", "allowed_in": "Raman", "gruneisen_parameter": null, "slope_cm-1_per_GPa": null, "kinetic_energy_and_motion": "Ag 87%"}, {"frequency_cm-1": 55, "symmetry": "B1", "allowed_in": "Raman and infrared", "gruneisen_parameter": -0.4, "slope_cm-1_per_GPa": -0.4, "kinetic_energy_and_motion": "Ag 41%, Te 39%, Ge 18%"}, {"frequency_cm-1": 59, "symmetry": "A1", "allowed_in": "Raman and infrared", "gruneisen_parameter": 0.7, "slope_cm-1_per_GPa": 0.7, "kinetic_energy_and_motion": "Ag 90%"}, {"frequency_cm-1": 98, "symmetry": "A1", "allowed_in": "Raman and infrared", "gruneisen_parameter": 2.6, "slope_cm-1_per_GPa": 4.5, "kinetic_energy_and_motion": "Ag 54%, Te 31%"}, {"frequency_cm-1": 204, "symmetry": "A1", "allowed_in": "Raman and infrared", "gruneisen_parameter": 1.16, "slope_cm-1_per_GPa": 4.2, "kinetic_energy_and_motion": "Ge 43%, Te 38%, S 18%; stretches Ge–Te"}, {"frequency_cm-1": 220, "symmetry": "B2", "allowed_in": "Raman and infrared", "gruneisen_parameter": 1.84, "slope_cm-1_per_GPa": 7.2, "kinetic_energy_and_motion": "S 94%; turns GeS₂ groups"}, {"frequency_cm-1": 230, "symmetry": "A2", "allowed_in": "Raman", "gruneisen_parameter": 2.04, "slope_cm-1_per_GPa": 8.3, "kinetic_energy_and_motion": "S 87%; turns GeS₂ groups"}, {"frequency_cm-1": 246, "symmetry": "A1", "allowed_in": "Raman and infrared", "gruneisen_parameter": 1.58, "slope_cm-1_per_GPa": 6.9, "kinetic_energy_and_motion": "S 82%; bends GeS₂ groups"}, {"frequency_cm-1": 375, "symmetry": "A1", "allowed_in": "Raman and infrared", "gruneisen_parameter": 0.99, "slope_cm-1_per_GPa": 6.5, "kinetic_energy_and_motion": "S 80%, Ge 20%; stretches Ge–S symmetrically"}, {"frequency_cm-1": 398, "symmetry": "B2", "allowed_in": "Raman and infrared", "gruneisen_parameter": 0.99, "slope_cm-1_per_GPa": 7.0, "kinetic_energy_and_motion": "S 66%, Ge 34%; stretches Ge–S antisymmetrically"}], "other_modes_as_cm-1_and_gruneisen_parameter": [[103, 2.6], [147, 1.6], [179, 1.52], [212, 1.95]], "bulk_modulus_GPa": 57, "percent_change_of_axes_for_1_percent_of_volume": {"a": 0.35, "b": 0.32, "c": 0.32}}, "ground_state": {"method": "r²SCAN+rVV10", "program": "dft", "energy_above_hull_meV_per_atom": 37, "magnetic_order": "none"}, "notes_on_the_results": {"notes": ["Its harmonic spectrum, by frozen waves, has a mode of 8i cm⁻¹ at q = (1/2, 1/2, 0), so the crystal may distort at 0 K, and all of this is for the undistorted structure."]}, "run_times": {"this_property": ["r²SCAN+rVV10 relaxation in a fixed cell, 6 runs (6 atoms, 240 k-points): from 15 s (2 steps) to 35 s (5 steps) on 16 vCPUs (AMD EPYC), summing to 2.7 min.", "r²SCAN+rVV10 finite-difference Γ-point phonons with their ground state, 4 runs (6 atoms): from 2.3 min (240 k-points) to 4.7 min (1,024 k-points) on 16 vCPUs (AMD EPYC), summing to 16 min.", "Together these used 5.0 vCPU-hours."]}}